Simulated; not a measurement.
{"formula": "Rb3GdF6", "space_group": "C2", "property": "Mössbauer parameters", "of": {"nucleus": "155Gd"}, "method": {"name": "r²SCAN", "program": "dft", "known_error": "In our tests its isomer shifts missed 17 measured ones by 0.02 mm/s on average, of a range of 0.7."}, "notes": ["The parameters are for atoms at rest. Velocities are for the γ ray of 86.5 keV. The coupling is eQVzz, for the ground level's tabulated quadrupole moment Q of +1270 mb (Stone, IAEA, INDC(NDS)-0833, 2021).", "The isomer shift is against a source in SmPd₃, from the density at the nucleus by a straight line that is fitted to the measured shifts of 17 sites. Thirteen of those sites are in closely related silicides, and none is in an oxide. In our tests on three metals, Vzz was 0.4 to 1.6 times the measured one.", "Spin–orbit coupling is left out, which can move the gradients at and beside Gd. In our tests it moved some heavy elements' by next to nothing, and Bi's in Bi₂Se₃ by over half.", "The gradients are those of the magnetic state, whose order, uneven filling of the orbitals or slight distortion can give a site a gradient or an asymmetry that the structure's symmetry forbids.", "The remaining notes are on the crystal's structure and ground state.", "The gap of a halide in r²SCAN is typically 25 to 35% too narrow, by our tests.", "r²SCAN can choose the wrong magnetic order, or give one to a crystal that really has none."], "caution": "The crystal's structure or ground state is in some doubt; see the notes after the results.", "structure": {"cell": {"a": 11.445, "b": 6.678, "c": 6.781, "beta": 124.28}, "sites": [["Rb", "2a", 0, 0, 0], ["Rb", "4c", 0.2465, 0.9857, 0.7262], ["Gd", "2b", 0, 0.5034, 0.5], ["F", "4c", 0.0681, 0.2651, 0.3577], ["F", "4c", 0.0712, 0.7259, 0.3454], ["F", "4c", 0.2149, 0.5374, 0.8331]], "relaxed_in": "r²SCAN", "starting_structure": "a calculated one from the Alexandria database"}, "values": {"sites": {"Gd": {"isomer_shift_mm_per_s": 0.55, "quadrupole_coupling_mm_per_s": -1.67, "Vzz_1e21_V_per_m2": -3.8, "asymmetry": 0.3, "Vzz_axis": "at 45° to its shortest bond (to F)"}}}, "ground_state": {"method": "r²SCAN", "program": "dft", "energy_above_hull_meV_per_atom": 30, "magnetic_order": "ferromagnetic", "kind_of_order_is_decided_in_this_method": false}, "notes_on_the_results": {"notes": ["No hyperfine field is given, since in our tests at Eu and Gd its contact part was 3 to 8 times the whole measured field.", "The remaining notes are on the crystal's structure and ground state.", "Another structure of this formula, one built by analogy in space group P2_1/c, lies 8 meV per atom below the crystal.", "The magnetic order is undecided, since the lowest states are too close to rank with confidence.", "The gap depends on the order: in r²SCAN and on the same k-points, another state, with opposed spins and no net moment, has a gap that is 0.05 eV wider."]}, "run_times": {"this_property": ["r²SCAN single point with electric field gradients (10 atoms, 196 k-points, spin-polarised): 38 s on 16 vCPUs (Intel Xeon)."]}}